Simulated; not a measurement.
{"formula": "Sc2In", "space_group": "P6_3/mmc", "property": "optical response and colour of a metal", "method": {"name": "r²SCAN", "program": "dft", "known_error": "In our tests on 21 metals, its reflectance near 633 nm missed the measured one by 4 percentage points in the median, but by 19 to 28 in copper, TiN and AuAl₂, and in an earlier test by 38 in VN."}, "notes": ["The spectrum is that of independent particles, without local fields or spin–orbit coupling. The free electrons' damping isn't calculated, but taken as 0.1 eV. The transitions between bands are smeared by 0.1 eV, and their lifetimes, which would smooth peaks and dips, are left out.", "A reflectance is a flat surface's at normal incidence, and the colour is that of its mirror reflection in daylight. They and ε are means over polarisations. The film is free-standing and has that mean ε, and the sunlight is AM1.5G. The sphere is far smaller than the wavelength, and a value for a range is a mean over photon energy. The dip is the lowest clear local minimum from 390 to 750 nm, and its place is only rough.", "These are the figures of the magnetic order that is given, and can change much with that order. The plasma energy and colour can be far off if the moments are false.", "The lowest plasmon is taken as the first energy at which ε₁ rises through zero with an ε₂ under 2, or under 5 if that zero is sharp. The strongest peak of energy loss can lie far higher. Over 8 eV ε₁ often grazes zero, so the plasmon can be many eV wide, and another zero could have counted. Its energy hasn't been tested against measurement.", "The remaining notes are on the crystal's structure and ground state.", "r²SCAN can give a metal moments that are too large, or that the real one lacks, and can choose the wrong order."], "values": {"unscreened_plasma_energy_of_free_electrons_eV": 2.56, "least_unscreened_plasma_energy_over_polarisations_eV": 2.23, "polarisation_of_plasmon_and_onset": "along c", "lowest_plasmon_eV": 13.16, "interband_onset_eV": null, "reflectance_percent": {"450 nm": 43, "550 nm": 47, "633 nm": 49, "650 nm": 50}, "permittivity_at_633_nm": {"ε1": -0.03, "ε2": 15}, "dip_in_reflectance": {"wavelength_nm": 480, "reflectance_percent": 40}, "interband_ε2": {"0.5 eV": 17, "0.75 eV": 19, "1 eV": 34, "1.25 eV": 28, "1.5 eV": 24, "2 eV": 15, "3 eV": 12, "5 eV": 7.0}, "plasmonic_quality_−ε1/ε2_at_633_nm": 0.0, "colour_CIELAB": {"L*": 74, "a*": 2, "b*": 4, "C*": 5}, "sunlight_absorbed_by_an_opaque_piece_percent": 49, "daylight_through_a_10_nm_film_percent": 33, "width_of_hyperbolic_range_eV": 0.0, "absorption_of_a_small_sphere_in_water_um2_per_um3": {"400 to 700 nm": 18, "700 to 1350 nm": 5.4}, "mean_interband_ε2_from_800_to_2500_nm": 25}, "structure": {"cell": {"a": 5.034, "c": 6.296}, "sites": [["Sc", "2a", 0, 0, 0], ["Sc", "2c", "1/3", "2/3", 0.25], ["In", "2d", "1/3", "2/3", 0.75]], "relaxed_in": "r²SCAN", "starting_structure": "a calculated one from the Materials Project"}, "ground_state": {"method": "r²SCAN", "program": "dft", "energy_above_hull_meV_per_atom": 0, "magnetic_order": "ferromagnetic"}, "notes_on_the_results": {"notes": ["The free electrons' plasma energy is 2.56 eV (2.2 across c and 3.1 along c). The plasmon is given for light polarised along c, where the crystal conducts best. That polarisation's ε₁ first rises through zero at 0.66 eV, but with an ε₂ of 19 that is too damped to count as a plasmon. The lowest zero that is sharp, or has little loss, is the plasmon at 13.16 eV.", "Up to 8 eV, the mean ε₂ of the transitions between bands has local peaks of 36 at 1.1 eV and 11 at 5.8 eV. For light polarised along c, the ε₂ of the transitions between bands is already over 1 at 0.3 eV, the lowest energy that is looked at, so no onset is given. A clear window, in which it stays under 1 just above the plasmon, is looked for only where the plasmon lies under 5 eV.", "At 633 nm, by axis, ε is −0.58 + 17i across c and 1.1 + 11i along c. Depending on the polarisation, it reflects 51% across c and 43% along c, a contrast of 9 points by the unrounded values.", "Between 0.5 and 5 eV, a small sphere of it in water absorbs with its most prominent peak at 4.48 eV, where its cross-section for each volume is 65 μm² per μm³ and ε is −1.2 + 6.5i for the polarisation that absorbs most. The sphere's plasmon needs ε₁ near −3.5 and a small ε₂.", "From 1.88 eV to 2.43 eV, ε₁ is negative for one polarisation and positive for another, and that is the widest of several such stretches. But to count as hyperbolic it has to be larger in size than ε₂ in both, and no such range is 0.05 eV wide. Within that stretch it comes nearest at 2.28 eV, where ε is −1.3 + 14i across c and 1.7 + 11i along c."]}, "run_times": {"this_property": ["r²SCAN single point with independent-particle optics (6 atoms, 1,152 k-points, 60 empty bands, spin-polarised): 19 min on 4 vCPUs (AMD EPYC)."]}}